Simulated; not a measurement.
{"formula": "Ba3GeO", "space_group": "Pnma", "property": "a calculation that gave no result", "of": {"calculation": "a search for hops in a learned potential", "settings": {"ion": "O", "by": "vacancy"}}, "method": {"name": "a search for hops in a learned potential, for the crystal as relaxed in r²SCAN+rVV10", "program": "UPET 0.3.1, and the DFT code"}, "caution": "The crystal's structure or ground state is in some doubt; see the notes after the results.", "structure": {"cell": {"a": 7.58, "b": 10.705, "c": 7.511}, "sites": [["Ba", "4c", 0.0148, 0.25, 0.073], ["Ba", "8d", 0.217, 0.0379, 0.7162], ["Ge", "4c", 0.4706, 0.25, 0.9902], ["O", "4a", 0, 0, 0]], "relaxed_in": "r²SCAN+rVV10", "starting_structure": "a calculated one from the Materials Project"}, "ground_state": {"method": "r²SCAN+rVV10", "program": "dft", "energy_above_hull_meV_per_atom": 0, "magnetic_order": "none"}, "notes_on_the_results": {"notes": ["No barrier is given for O by vacancies, since the search in the learned potential failed to reach the saddle of a hop that may decide the barrier, and a second search, in PET-OMat, gave no sound path either. So DFT had no sound path to calculate. The search ran in the learned potential PET-MAD, in a supercell of 80 atoms that repeats every 15.0 Å, with the crystal's lattice held. The vacancy and its saddles were then relaxed again in a cell of 320 atoms (21.3 Å), whose energies are given. The potential has no notion of charge. Energies are counted from the vacancy's lowest form. The lowest hops are one of 7.56 Å along ⟨111⟩, with its saddle at 2.83 eV; one of 7.58 Å along a, at 2.99 eV; one of 7.51 Å along c, at 3.82 eV in the smaller cell. A saddle that is given only for the smaller cell couldn't be followed into the larger. Of 6 candidate hops, 3 were followed to a saddle. As the potential relaxes them, without DFT, the hops that it followed to a saddle cross the crystal in the (0 1 −1) plane at 2.83 eV, which is at best an upper limit. That figure doesn't count as a value. Halfway along, and roughly relaxed by the potential in the smaller cell, one hop whose saddle wasn't reached lies at 2.35 eV. The search broke down there, so that is no result. Its band had its highest image at 7.70 eV when given up, which is no result either. The search was then repeated with PET-OMat as the potential. As the potential relaxes them, without DFT, the hops that it followed to a saddle cross the crystal in the ac plane at 2.13 eV, which is at best an upper limit. That figure doesn't count as a value. Halfway along, and roughly relaxed by the potential in the smaller cell, one hop whose saddle wasn't reached lies at 1.76 eV (though its saddle is probably over 1.88). The search broke down there, so that is no result. Its band had its highest image at 2.47 eV when given up, which is no result either. Every barrier, place, length and energy here, but the perfect crystal's, comes from structures that the learned potential relaxed and DFT didn't. Fixed settings of the search for hops, unless a run says otherwise: BFGS relaxes the defect's forms to 0.015 eV/Å or for 150 steps, whichever comes first. Each hop is first relaxed halfway along, in up to 5 of the roomiest ways past the atoms in between. Only hops that may bear on a barrier, and a few more, get a band, by one of those ways. Another way gets one only if its middle lies below that band's top, so a lower way can be missed. A band starts with 5 to 9 images between its ends, and has springs of 1 eV/Å² and the improved tangent. FIRE moves it to 0.3 eV/Å or for 25 steps, and then, with its top image climbing and looser limits for the others, to 0.04 eV/Å or for 80 steps. A band that passes a resting place is split there. A top image that hasn't settled is then moved on its own, by BFGS. A hop is given up if its ends relax to other places, if over 0.12 eV/Å is left on its top image, or if an atom jumps over 2.2 Å between images. In a larger cell BFGS relaxes each form and saddle to 0.01 eV/Å or for 110 steps, with a saddle kept from moving along its band. Any band still running 120 minutes into the search is stopped, and so is any relaxation at 180 minutes. Within one search, any second potential only recalculates the energies, with no atom moved, and its figures aren't given here.", "The remaining notes are on the crystal's structure and ground state.", "In r²SCAN+rVV10, a gap as narrow as this crystal's is often half the real one, or less."]}, "run_times": {"this_calculation": ["The learned potential PET-MAD, relaxations and nudged elastic bands for a vacancy's hops, then single points of the smaller cell in PET-OMat (79 atoms, at least 3 paths, minima and saddles relaxed again with 319 atoms): 9.7 min on 16 vCPUs (AMD EPYC).", "The learned potential PET-OMat, relaxations and nudged elastic bands for a vacancy's hops, then single points of the smaller cell in PET-MAD (79 atoms, at least 5 paths, minima and saddles relaxed again with 319 atoms): 12 min on 16 vCPUs (Intel Xeon).", "Together these used 5.8 vCPU-hours."]}}